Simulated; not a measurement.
{"formula": "Ni5CuAl4", "space_group": "P4/mmm", "property": "electric field gradients and quadrupole couplings", "method": {"name": "r²SCAN", "program": "our DFT code", "known_error": "In our tests on 74 crystals, 83 quadrupole couplings of various elements lay typically 10% from the measured ones, and within 25% four times in five, though small ones can be far off."}, "notes": ["The gradients are for atoms at rest. Vzz is the tensor's principal value of largest size. A coupling is the size of eQVzz/h, for the isotope's tabulated quadrupole moment Q (Stone, IAEA, INDC(NDS)-0833, 2021). A site's number counts its element's sites in the structure's order."], "caution": "Some of these results are doubtful; see the notes after them.", "values": {"sites": {"Ni1": {"Vzz_1e21_V_per_m2": -0.24, "asymmetry": 0.0, "isotope": "61Ni", "quadrupole_coupling_size_MHz": 0.951, "highest_NQR_line_MHz": 0.476}, "Ni2": {"Vzz_1e21_V_per_m2": -0.24, "asymmetry": 0.0, "isotope": "61Ni", "quadrupole_coupling_size_MHz": 0.925, "highest_NQR_line_MHz": 0.462}, "Ni3": {"Vzz_1e21_V_per_m2": 0.48, "asymmetry": 0.0, "isotope": "61Ni", "quadrupole_coupling_size_MHz": 1.86, "highest_NQR_line_MHz": 0.932}, "Cu": {"Vzz_1e21_V_per_m2": 0.92, "asymmetry": 0.0, "Vzz_axis": "along c (towards a neighbouring Al)", "isotope": "63Cu", "quadrupole_coupling_size_MHz": 4.89, "highest_NQR_line_MHz": 2.45}, "Al1": {"Vzz_1e21_V_per_m2": -0.09, "asymmetry": 0.0, "isotope": "27Al", "quadrupole_coupling_size_MHz": 0.315, "highest_NQR_line_MHz": 0.095}, "Al2": {"Vzz_1e21_V_per_m2": 0.05, "asymmetry": 0.0, "isotope": "27Al", "quadrupole_coupling_size_MHz": 0.182, "highest_NQR_line_MHz": 0.055}}}, "structure": {"cell": {"a": 2.865, "c": 14.065}, "sites": [["Ni", "1a", 0, 0, 0], ["Ni", "2g", 0, 0, 0.204], ["Ni", "2g", 0, 0, 0.402], ["Cu", "1d", 0.5, 0.5, 0.5], ["Al", "2h", 0.5, 0.5, 0.1019], ["Al", "2h", 0.5, 0.5, 0.3062]], "relaxed_in": "r²SCAN", "starting_structure": "a calculated one from the Alexandria database"}, "ground_state": {"method": "r²SCAN", "program": "our DFT code", "energy_above_hull_meV_per_atom": 18, "magnetic_order": "none"}, "notes_on_the_results": {"notes": ["By Löwdin's projections, Cu's d orbitals hold 9.75 electrons, and dxy + dx²−y² − (dxz + dyz)/2 − dz² is +0.03, with z along the axis of Vzz. These counts move charge from anions to cations, so they compare only between sites with like neighbours, and to about 0.03 electron. A positive imbalance makes Vzz more positive, but uneven p orbitals, which aren't counted, often outweigh it.", "The gradient at Ni1, Ni2 and Ni3 is less sure than the known error says. In our repeats of gradients over 0.3 × 10²¹ V/m² that passed our other checks, our DFT code's and VASP's sizes differed by over a quarter at 17 of 48 sites of Ni and 12 of 44 of Ir, against 4% of all others.", "At Ni1, Ni2, Ni3, Al1 and Al2, a coarser mesh of k-points may change the gradient by up to a quarter, or by 0.04 × 10²¹ V/m² where it is small."]}, "run_times": {"this_property": ["Our DFT code, r²SCAN single point with electric field gradients (10 atoms, 3,200 k-points): 26 s on 16 vCPUs (AMD EPYC).", "Our DFT code, r²SCAN single point with electric field gradients (10 atoms, 1,536 k-points): 41 s on 4 vCPUs (AMD EPYC).", "Our DFT code, r²SCAN single point (10 atoms, 864 k-points): 37 s on 4 vCPUs (AMD EPYC).", "Together these used 12 vCPU-minutes."]}}